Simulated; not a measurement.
{"material": "Pnma GeSe(001) on Fd-3m La₂Zr₂O₇(110)", "family": "junctions of semiconductors and insulators", "design": {"substrate": "La2Zr2O7", "film": "GeSe", "fit": 1}, "method": "One abrupt interface between two stoichiometric slabs in vacuum, at 0 K, with the film strained to the substrate. Indices are on the axes of each space group's standard setting. Each crystal was relaxed beforehand in r²SCAN+rVV10 in VASP. The learned potential PET-MAD ranked its faces and endings, and with D3 chose the arrangement, and but for magnetic metals and some other magnets set the film's thinning and inner displacements and each slab's far face, which DFT holds as they are. r²SCAN+rVV10 in our DFT code (PAW, 480 eV, dipole correction) relaxed up to 6 Å on each side of the interface, and the same atoms of each slab alone, for up to three pairs of endings. The values are those of the pair with the highest work of separation less the cost of its two cuts, which is the potential's less what the bare slabs gain in DFT. Band edges are those of the unstrained bulk crystals in HSE06, plus any spin–orbit shift from r²SCAN in VASP, lined up by the atoms' potentials in each slab's middle, and followed to the interface along any field there.", "check_against_measurements": {"summary": "The valence offsets were compared with published measurements on 103 pairs, whatever face was measured, and the conduction offsets on 40, many of them derived from measured gaps. They were 0.91 and 0.93 eV off (root mean square). Half of the valence offsets were within 0.38 eV, but 19 missed by over 1 eV, and the worst by 3.9 eV. Sorted afterwards, those with a face that is said to be made neutral by a partly filled plane, or with a warning of a field, did no better than predicting no change, and those with a gap of over 6 eV were about 1.2 eV off. The work and the dipole are unchecked. About a fifth of the library was added after this comparison: most of its magnets, ordered alloys and semimetals, every crystal of over 24 atoms, and those with Pr, Nd or a noble gas.", "properties": {"valence offset": {"bar": "missed, with a mean error in a change of 0.92 eV, against a bar of 0.35 and 1.76 for predicting no change", "least_change_taken_as_resolved": "0.95 eV"}, "conduction offset": {"bar": "missed, with a mean error in a change of 0.70 eV, against a bar of 0.35 and 1.42 for predicting no change", "least_change_taken_as_resolved": "0.95 eV"}}}, "known_limit": "Our DFT code often warns that a k-mesh, which is shifted off Γ, lacks the crystal's symmetry. For 107 bulk crystals with that warning, the HSE06 gaps were within 0.1 eV of VASP's. Its effect on the slabs is untested.", "warnings": ["Nothing tests how far the two crystals would react in time, or whether this interface could be grown. Other faces, endings or oxygen contents can give very different values."], "caution": "Some of these results are doubtful; see the notes after them.", "substrate": {"formula": "La2Zr2O7", "space_group": "Fd-3m", "lattice_lengths_A": [10.784, 10.784, 10.784], "face": "(110)", "cells_in_the_ending": 1, "outer_planes_before_relaxing": "O₂, LaZr at 0.3 Å, O₂ at 0.7 Å, La₂Zr₂O₆ at 2.2 Å (the cut goes through a plane of O₄, and leaves it partly filled, with O₂)", "on_the_relaxed_bare_face": "each element's outermost atom lies at a depth of 0.0 Å for O, 0.2 Å for La and 0.3 Å for Zr", "hse06_gap_eV": 5.55, "r2scan_rvv10_gap_without_spin_orbit_coupling_eV": 4.49, "spin_orbit_coupling_included": true, "bare_ionisation_energy_eV": 6.64, "bare_electron_affinity_eV": 1.1}, "film": {"formula": "GeSe", "space_group": "Pnma", "lattice_lengths_A": [10.904, 3.785, 4.571], "face": "(001)", "cells_in_the_ending": 1, "outer_planes_before_relaxing": "Ge, Se₂ at 1.8 Å, Ge at 2.3 Å", "on_the_relaxed_bare_face": "each element's outermost atom lies at a depth of 0.0 Å for Ge and 1.3 Å for Se", "note": "The lattice lengths are the unstrained crystal's, and the bare levels the strained film's.", "hse06_gap_eV": 1.33, "r2scan_rvv10_gap_without_spin_orbit_coupling_eV": 1.04, "spin_orbit_coupling_included": true, "bare_ionisation_energy_eV": 4.86, "bare_electron_affinity_eV": 3.52}, "fit": "2 cells of GeSe(001) on 1 of La₂Zr₂O₇(110), with [010] along [1-10], in 82.2 Å² and 190 atoms; the film is strained by +0.7% and −1.1% in the plane and +0.1% along its normal", "values": {"valence_offset_eV": 3.25, "conduction_offset_eV": -0.96, "work_of_separation_J_per_m2": 0.65, "shortest_distance_across_A": 1.87, "interface_dipole_eV": 1.47, "alignment": "straddling (type I), with the lower conduction edge in GeSe and the higher valence edge in GeSe"}, "standard_errors": {}, "definitions": {"valence_offset_eV": "The film's valence edge less the substrate's.", "conduction_offset_eV": "The film's conduction edge less the substrate's.", "work_of_separation_J_per_m2": "The energy to part the interface into two relaxed slabs, with the film still strained.", "shortest_distance_across_A": "The shortest distance between an atom of the substrate and one of the film.", "interface_dipole_eV": "How far joining raises the film's levels against the substrate's, from where a common vacuum level puts them."}, "search": ["the learned potential PET-MAD, with D3's dispersion, relaxed 32 placings, and has a work of separation of 0.62 J/m² for this one", "La₂Zr₂O₇ ends, before relaxing and in one cell of its face, in O₂, LaZr at 0.3 Å, O₂ at 0.7 Å, La₂Zr₂O₆ at 2.2 Å (the cut goes through a plane of O₄, and leaves it partly filled, with O₂)", "GeSe ends, before relaxing and in one cell of its face, in Ge, Se₂ at 1.8 Å, Ge at 2.3 Å"], "other_endings": [], "bonding": "shortest distance across 1.87 Å (Ge–O, the film's atom first); contacts within 1.17 times their covalent radii and 0.7 Å of both atoms' shortest: Ge–O 2.4 per nm² at 1.87 Å, Se–Zr 1.2 per nm² at 3.00 Å, Se–La 3.6 per nm² at 3.18–3.49 Å", "structure": {"cell_A": [[7.625, 0.0, 0.0], [0.0, 10.784, 0.0], [0.0, 0.0, 57.6]], "symbols": "O O La Zr O O La La Zr Zr O O O O O O O O O O La La Zr Zr O O O O La La Zr Zr O O O O O O O O O O La La Zr Zr O O O O La La Zr Zr O O O O O O O O O O La La Zr Zr O O O O La La Zr Zr O O O O O O O O O O La La Zr Zr O O O O La La Zr Zr O O O O O O O O La Zr O O Ge Se Se Ge Ge Se Se Ge Ge Se Se Ge Ge Se Se Ge Ge Se Se Ge Ge Se Se Ge Ge Se Se Ge Ge Se Se Ge Ge Se Se Ge Ge Se Se Ge Ge Se Se Ge Ge Se Se Ge Ge Se Se Ge Ge Se Se Ge Ge Se Se Ge Ge Se Se Ge Ge Se Se Ge Ge Se Se Ge Ge Se Se Ge Ge Se Se Ge", "substrate_atoms": 110, "positions_from_the_learned_potential_A": [[5.93, 8.13, 6.84], [1.7, 8.14, 6.84], [3.81, 9.62, 7.07], [7.62, 9.26, 7.16], [1.49, 0.01, 7.39], [6.13, 0.01, 7.39], [1.93, 6.74, 8.84], [5.7, 6.74, 8.84], [1.81, 1.2, 9.01], [5.82, 1.2, 9.01], [3.81, 8.34, 8.88], [0.0, 5.55, 8.99], [0.0, 2.13, 8.93], [3.81, 0.68, 8.71], [0.0, 8.57, 9.0], [3.81, 5.23, 8.92], [1.6, 10.75, 10.53], [2.25, 2.71, 10.38], [5.37, 2.71, 10.38], [6.03, 10.75, 10.53], [7.62, 4.05, 10.68], [3.81, 9.31, 10.92], [7.62, 9.36, 10.91], [3.81, 4.12, 10.69], [6.03, 8.11, 11.17], [5.38, 5.39, 11.2], [2.24, 5.39, 11.19], [1.6, 8.11, 11.17], [5.72, 1.35, 12.73], [1.91, 1.35, 12.73], [5.72, 6.74, 12.73], [1.91, 6.74, 12.73], [0.0, 2.7, 12.73], [3.81, 0.0, 12.73], [3.81, 7.63, 12.73], [0.0, 5.85, 12.73], [3.81, 3.16, 12.73], [0.0, 10.32, 12.73], [5.39, 5.39, 14.31], [6.05, 8.09, 14.31], [1.58, 8.09, 14.31], [2.23, 5.39, 14.31], [3.81, 9.44, 14.63], [0.0, 4.04, 14.63], [3.81, 4.04, 14.63], [0.0, 9.44, 14.63], [2.23, 2.7, 14.96], [1.58, 0.0, 14.96], [6.05, 0.0, 14.96], [5.39, 2.7, 14.96], [1.91, 6.74, 16.54], [5.72, 6.74, 16.54], [1.91, 1.35, 16.54], [5.72, 1.35, 16.54], [3.81, 8.09, 16.54], [0.0, 5.39, 16.54], [0.0, 2.23, 16.54], [3.81, 0.46, 16.54], [0.0, 8.55, 16.54], [3.81, 4.93, 16.54], [1.58, 0.0, 18.12], [2.23, 2.7, 18.12], [5.39, 2.7, 18.12], [6.05, 0.0, 18.12], [0.0, 4.04, 18.45], [3.81, 9.44, 18.45], [0.0, 9.44, 18.45], [3.81, 4.04, 18.45], [6.05, 8.09, 18.77], [5.39, 5.39, 18.77], [2.23, 5.39, 18.77], [1.58, 8.09, 18.77], [5.72, 1.35, 20.35], [1.91, 1.35, 20.35], [5.72, 6.74, 20.35], [1.91, 6.74, 20.35], [0.0, 2.7, 20.35], [3.81, 0.0, 20.35], [3.81, 7.63, 20.35], [0.0, 5.85, 20.35], [3.81, 3.16, 20.35], [0.0, 10.32, 20.35], [5.37, 5.39, 21.88], [6.06, 8.11, 21.92], [1.57, 8.11, 21.91], [2.25, 5.39, 21.88], [3.81, 9.3, 22.16], [7.62, 4.06, 22.38], [3.81, 4.09, 22.37], [7.62, 9.4, 22.24], [2.22, 2.72, 22.66], [1.64, 10.76, 22.58], [5.98, 10.77, 22.58], [5.41, 2.72, 22.66], [1.95, 6.73, 24.11], [5.67, 6.73, 24.12], [1.83, 1.25, 24.09], [5.8, 1.25, 24.09], [3.81, 8.39, 24.21], [0.0, 5.54, 24.07], [0.0, 2.14, 24.23], [3.81, 1.03, 24.63], [7.62, 8.55, 24.16], [3.81, 5.21, 24.12], [1.48, 10.62, 25.53], [6.15, 10.63, 25.53], [3.81, 9.75, 26.21], [7.62, 9.32, 26.02], [5.82, 8.02, 26.22], [1.8, 8.01, 26.22], [5.71, 3.76, 50.76], [3.8, 2.75, 49.41], [5.7, 5.98, 49.48], [3.8, 0.19, 48.91], [3.8, 5.58, 47.81], [5.71, 0.5, 47.25], [3.8, 8.06, 47.16], [5.71, 3.01, 46.61], [5.7, 8.33, 45.47], [3.8, 2.69, 44.93], [5.71, 5.86, 44.82], [3.8, 0.21, 44.34], [3.81, 5.6, 43.11], [5.71, 0.46, 42.64], [3.8, 8.08, 42.52], [5.71, 2.95, 42.05], [5.71, 8.34, 40.82], [3.8, 2.69, 40.36], [5.71, 5.86, 40.24], [3.8, 0.21, 39.76], [3.81, 5.6, 38.54], [5.71, 0.46, 38.06], [3.8, 8.08, 37.94], [5.71, 2.95, 37.48], [5.71, 8.34, 36.24], [3.8, 2.69, 35.78], [5.71, 5.86, 35.66], [3.8, 0.21, 35.18], [3.81, 5.6, 33.96], [5.71, 0.46, 33.48], [3.81, 8.08, 33.3], [5.7, 2.95, 32.95], [5.71, 8.32, 31.6], [3.8, 2.66, 31.25], [5.72, 5.75, 31.21], [3.79, 0.18, 30.18], [3.8, 4.89, 29.78], [5.62, 0.75, 28.59], [3.8, 8.02, 28.82], [5.76, 6.85, 27.7], [1.9, 3.76, 50.76], [7.62, 2.75, 49.41], [1.89, 5.98, 49.48], [7.62, 0.19, 48.91], [7.61, 5.58, 47.81], [1.9, 0.5, 47.25], [7.61, 8.06, 47.16], [1.89, 3.01, 46.61], [1.89, 8.33, 45.47], [7.61, 2.69, 44.93], [1.9, 5.86, 44.82], [7.62, 0.21, 44.34], [7.62, 5.6, 43.11], [1.9, 0.46, 42.64], [7.61, 8.08, 42.52], [1.89, 2.95, 42.05], [1.89, 8.34, 40.82], [7.61, 2.69, 40.36], [1.9, 5.86, 40.24], [7.62, 0.21, 39.76], [7.62, 5.6, 38.54], [1.9, 0.46, 38.06], [7.61, 8.08, 37.94], [1.89, 2.95, 37.48], [1.89, 8.34, 36.24], [7.61, 2.69, 35.78], [1.9, 5.86, 35.66], [7.62, 0.21, 35.18], [7.62, 5.6, 33.96], [1.9, 0.46, 33.48], [7.62, 8.09, 33.31], [1.9, 2.95, 32.95], [1.9, 8.32, 31.6], [7.61, 2.61, 31.25], [1.88, 5.75, 31.22], [7.61, 0.11, 30.03], [7.62, 4.78, 29.81], [1.97, 0.76, 28.59], [7.62, 8.2, 28.74], [1.85, 6.84, 27.7]], "relaxed_positions_A": [[5.93, 8.13, 6.84], [1.7, 8.14, 6.84], [3.81, 9.62, 7.07], [7.62, 9.26, 7.16], [1.49, 0.01, 7.39], [6.13, 0.01, 7.39], [1.93, 6.74, 8.84], [5.7, 6.74, 8.84], [1.81, 1.2, 9.01], [5.82, 1.2, 9.01], [3.81, 8.34, 8.88], [0.0, 5.55, 8.99], [0.0, 2.13, 8.93], [3.81, 0.68, 8.71], [0.0, 8.57, 9.0], [3.81, 5.23, 8.92], [1.6, 10.75, 10.53], [2.25, 2.71, 10.38], [5.37, 2.71, 10.38], [6.03, 10.75, 10.53], [7.62, 4.05, 10.68], [3.81, 9.31, 10.92], [7.62, 9.36, 10.91], [3.81, 4.12, 10.69], [6.03, 8.11, 11.17], [5.38, 5.39, 11.2], [2.24, 5.39, 11.19], [1.6, 8.11, 11.17], [5.72, 1.35, 12.73], [1.91, 1.35, 12.73], [5.72, 6.74, 12.73], [1.91, 6.74, 12.73], [0.0, 2.7, 12.73], [3.81, 0.0, 12.73], [3.81, 7.63, 12.73], [0.0, 5.85, 12.73], [3.81, 3.16, 12.73], [0.0, 10.32, 12.73], [5.39, 5.39, 14.31], [6.05, 8.09, 14.31], [1.58, 8.09, 14.31], [2.23, 5.39, 14.31], [3.81, 9.44, 14.63], [0.0, 4.04, 14.63], [3.81, 4.04, 14.63], [0.0, 9.44, 14.63], [2.23, 2.7, 14.96], [1.58, 0.0, 14.96], [6.05, 0.0, 14.96], [5.39, 2.7, 14.96], [1.91, 6.74, 16.54], [5.72, 6.74, 16.54], [1.91, 1.35, 16.54], [5.72, 1.35, 16.54], [3.81, 8.09, 16.54], [0.0, 5.39, 16.54], [0.0, 2.23, 16.54], [3.81, 0.46, 16.54], [0.0, 8.55, 16.54], [3.81, 4.93, 16.54], [1.58, 0.0, 18.12], [2.23, 2.7, 18.12], [5.39, 2.7, 18.12], [6.05, 0.0, 18.12], [0.0, 4.04, 18.45], [3.81, 9.44, 18.45], [0.0, 9.44, 18.45], [3.81, 4.04, 18.45], [6.05, 8.09, 18.77], [5.39, 5.39, 18.77], [2.23, 5.39, 18.77], [1.58, 8.09, 18.77], [5.72, 1.35, 20.35], [1.91, 1.35, 20.35], [5.72, 6.74, 20.35], [1.91, 6.74, 20.35], [0.0, 2.7, 20.35], [3.81, 0.0, 20.35], [3.81, 7.63, 20.35], [0.0, 5.85, 20.35], [3.81, 3.16, 20.35], [0.0, 10.32, 20.35], [5.38, 5.39, 21.89], [6.06, 8.1, 21.92], [1.57, 8.1, 21.92], [2.25, 5.39, 21.89], [3.81, 9.32, 22.18], [7.62, 4.05, 22.38], [3.81, 4.08, 22.37], [7.62, 9.4, 22.24], [2.22, 2.71, 22.64], [1.64, 10.77, 22.58], [5.98, 10.77, 22.58], [5.41, 2.71, 22.65], [1.95, 6.72, 24.11], [5.68, 6.72, 24.11], [1.83, 1.26, 24.1], [5.8, 1.26, 24.1], [3.81, 8.37, 24.22], [-0.0, 5.54, 24.07], [0.0, 2.15, 24.23], [3.81, 1.0, 24.6], [7.62, 8.53, 24.16], [3.81, 5.19, 24.12], [1.48, 10.6, 25.5], [6.14, 10.6, 25.5], [3.81, 9.74, 26.18], [7.62, 9.31, 26.01], [5.84, 7.99, 26.24], [1.78, 7.98, 26.24], [5.71, 3.73, 50.74], [3.8, 2.71, 49.39], [5.7, 5.95, 49.46], [3.8, 0.16, 48.89], [3.8, 5.55, 47.79], [5.71, 0.47, 47.23], [3.8, 8.02, 47.14], [5.71, 2.98, 46.59], [5.7, 8.29, 45.45], [3.8, 2.65, 44.91], [5.71, 5.82, 44.79], [3.8, 0.17, 44.32], [3.81, 5.57, 43.09], [5.71, 0.43, 42.61], [3.8, 8.04, 42.5], [5.71, 2.91, 42.03], [5.71, 8.3, 40.8], [3.8, 2.65, 40.34], [5.71, 5.82, 40.22], [3.8, 0.17, 39.74], [3.81, 5.57, 38.52], [5.71, 0.43, 38.04], [3.8, 8.04, 37.92], [5.71, 2.91, 37.45], [5.71, 8.3, 36.22], [3.8, 2.65, 35.76], [5.71, 5.82, 35.64], [3.8, 0.17, 35.16], [3.81, 5.57, 33.94], [5.71, 0.43, 33.46], [3.8, 8.06, 33.33], [5.71, 2.93, 32.95], [5.71, 8.31, 31.62], [3.8, 2.63, 31.24], [5.72, 5.72, 31.27], [3.8, 0.15, 30.14], [3.8, 4.89, 29.81], [5.62, 0.77, 28.54], [3.81, 8.04, 28.86], [5.76, 6.86, 27.73], [1.9, 3.73, 50.74], [7.62, 2.71, 49.39], [1.89, 5.95, 49.46], [7.62, 0.16, 48.89], [7.61, 5.55, 47.79], [1.9, 0.47, 47.23], [7.61, 8.02, 47.14], [1.89, 2.98, 46.59], [1.89, 8.29, 45.45], [7.61, 2.65, 44.91], [1.9, 5.82, 44.79], [7.62, 0.17, 44.32], [7.62, 5.57, 43.09], [1.9, 0.43, 42.61], [7.61, 8.04, 42.5], [1.89, 2.91, 42.03], [1.89, 8.3, 40.8], [7.61, 2.65, 40.34], [1.9, 5.82, 40.22], [7.62, 0.17, 39.74], [7.62, 5.57, 38.52], [1.9, 0.43, 38.04], [7.61, 8.04, 37.92], [1.89, 2.91, 37.45], [1.89, 8.3, 36.22], [7.61, 2.65, 35.76], [1.9, 5.82, 35.64], [7.62, 0.17, 35.16], [7.62, 5.57, 33.94], [1.9, 0.43, 33.46], [7.62, 8.06, 33.34], [1.89, 2.93, 32.95], [1.9, 8.31, 31.62], [7.62, 2.58, 31.23], [1.89, 5.72, 31.27], [7.61, 0.08, 29.96], [7.62, 4.8, 29.84], [1.98, 0.77, 28.54], [7.62, 8.21, 28.8], [1.86, 6.86, 27.73]], "largest_force_eV_per_A": 0.066}, "notes_on_the_results": {"warnings": ["La₂Zr₂O₇'s bare levels, and so the dipole, are those of its partly filled plane, and may be far from a real surface's. So may the line-up, where the crystals hardly bond.", "The joined cell has rearranged, moving an atom of Ge in GeSe by 1.6 Å, and another search could end elsewhere.", "The calculated cell of GeSe differs in shape from its measured one by over 5%, so the fit and the strains may not be the real crystal's."]}, "run_times": ["structure search with the learned potential PET-MAD and D3 (190 atoms): 514 s on 16 vCPUs (Intel Xeon).", "r²SCAN+rVV10 potentials and edges of a bulk crystal in our DFT code, 2 runs (8 to 22 atoms): 7 to 9 s each on 16 vCPUs (AMD EPYC).", "HSE06 band edges of a bulk crystal in our DFT code (22 atoms): 13 s on 60 vCPUs (AMD EPYC).", "HSE06 band edges of a bulk crystal in our DFT code (8 atoms): 10 s on 16 vCPUs (AMD EPYC).", "r²SCAN+rVV10 relaxation of a slab in our DFT code, 3 runs (80 to 190 atoms): 72 to 739 s each on 16 vCPUs (AMD EPYC).", "r²SCAN+rVV10 single point of a slab in our DFT code, 3 runs (80 to 190 atoms): 68 to 369 s each on 16 vCPUs (AMD EPYC)."]}